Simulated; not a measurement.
{"formula": "FeBrO2", "space_group": "P2/c", "property": "band gap", "method": {"name": "HSE06, without phonons or spin–orbit coupling", "program": "dft", "known_error": "In our tests on 44 magnetic insulators of 3d metals, HSE06 missed the measured gap, mostly an edge of absorption, by 0.7 eV on average, and was usually too wide."}, "notes": ["Whether the gap is direct is judged in the zone of the magnetic cell, which is twice as large as the crystal's primitive cell and folds its bands.", "HSE06 can hold up moments and open a false gap in a compound that is really a metal, as many with one d electron or a mixed valence are.", "The remaining notes are on the crystal's structure and ground state.", "The crystal's structure is within 0.1 Å of space group C2/m.", "r²SCAN+U can choose the wrong magnetic order, or give one to a crystal that really has none."], "values": {"band_gap_eV": 0.84, "gap_type": "indirect", "least_direct_gap_eV": 1.11, "sizes_of_the_largest_moments_within_atomic_spheres_μB": {"Fe": 4.07}}, "structure": {"cell": {"a": 6.418, "b": 3.264, "c": 5.567, "beta": 114.56}, "sites": [["Fe", "2e", 0, 0.2461, 0.25], ["Br", "2f", 0.5, 0.2511, 0.25], ["O", "4g", 0.1584, 0.253, 0.9885]], "relaxed_in": "r²SCAN+U (U = 2.5 eV on Fe)", "starting_structure": "a calculated one from the Alexandria database"}, "ground_state": {"method": "r²SCAN+U", "program": "dft", "energy_above_hull_meV_per_atom": 258, "band_gap_eV": 0.21, "magnetic_order": "antiferromagnetic"}, "notes_on_the_results": {"notes": ["The remaining notes are on the crystal's structure and ground state.", "The crystal's relaxation began in space group R-3m with 4 atoms in the primitive cell, and didn't keep that symmetry."]}, "run_times": {"this_property": ["HSE06 single point with band energies, 3 runs (16 atoms, 32 k-points, spin-polarised): from 21 s (bands at 4 k-points) to 40 s (bands at 5 k-points) on 16 vCPUs (AMD EPYC), summing to 96 s.", "PBEsol+U single point, 2 runs (16 atoms, 16 k-points, spin-polarised): 7 to 10 s each on 4 vCPUs (AMD EPYC).", "PBEsol+U search for the lowest filling of the orbitals (16 atoms, 16 k-points, spin-polarised, light settings): 30 s on 4 vCPUs (AMD EPYC).", "Together these used 29 vCPU-minutes."]}}